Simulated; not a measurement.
{"formula": "Ti4Ge3Si", "space_group": "P2_1/m", "property": "lattice thermal conductivity", "of": {"temperature_K": 300}, "method": {"name": "the phonons' Boltzmann equation with three-phonon, four-phonon and isotope scattering but none by electrons, and wave-like tunnelling between branches, on forces from r²SCAN", "program": "The DFT code, phono3py 4.13 and FourPhonon 1.3, with our own scripts for the force constants", "known_error": "In our test on six metals, against the lattice's part in published calculations that have the electrons' scattering, three came within 15% and three were about 2 to 4 times too high, and four carbides and nitrides that we checked for their high values were 4 to 9 times too high."}, "notes": ["The conductivity is the ordered model's. Scattering by disorder is left out, so the disordered alloy's may be several times lower, above all where it mixes unlike masses.", "The conductivity is a mean over directions, for the perfect lattice as it is at 0 K, whether or not that survives to this temperature.", "The force constants were fitted to the forces in 86 randomly displaced supercells, without the long-range forces of Born charges, which need a gap.", "In r²SCAN the crystal has no gap, or one of under 0.1 eV. Heat that electrons carry, which is most of a good metal's, is left out, and so is their scattering of phonons. In our test, InAs, InSb and black phosphorus, whose calculated gaps are under 0.1 eV, came within 13% of their measured conductivities. Cu, TiC and θ-TaN came within 15% of the lattice's part in published calculations that have that scattering, but W was 4 times as high. Al was about 2 to 3.5 times as high as published even without it. TiN, HfN, TaC and NbC, which were checked for their high values, were 4 to 9 times as high as published lattice parts.", "The strongest bonds set the cubic forces' share, which says little of a loosely held atom.", "The carriers' medians are weighted by the heat that each mode carries, and that of the free path needn't be the product of the other two. These medians follow whichever modes still carry the heat, so more scattering can raise them.", "Branches are counted from the lowest at each wavevector.", "The phonons' mesh has 495 wavevectors, and a listed mode's share of the heat is that of all its equivalent wavevectors together. The modes nearest Γ also stand for the longer waves that the mesh misses, so their shares, and those of the lowest frequencies, depend on the mesh.", "Tunnelling between branches is in the conductivity, and is left out of the shares of the heat and of the medians. Tunnelling isn't calculated again for any figure in grains, with one isotope or without four-phonon scattering.", "The grains' walls are taken to scatter every phonon.", "The heat capacity and the diffusivity too are the vibrations' alone.", "The supercells' electrons are smeared by 0.2 eV, which weakens any anomaly that comes from the Fermi surface.", "Wavevectors q are in the reciprocal axes of the conventional cell."], "values": {"conductivity_W_per_m_K": 14, "conductivity_by_axis_W_per_m_K": {"a": 13, "b": 16, "c": 12}, "isotopically_pure_conductivity_W_per_m_K": 14, "conductivity_in_100_nm_grains_W_per_m_K": 8.4, "lattice_thermal_diffusivity_mm2_per_s": 5.8, "isochoric_heat_capacity_MJ_per_m3_K": 2.38, "heat_carriers": {"median_free_path_nm": 62, "median_speed_km_per_s": 3.3, "median_lifetime_ps": 16, "percent_of_heat_capacity_that_carries_half_the_heat": 1.4}, "frequency_below_which_heat_is_carried_cm-1": {"50%": 80, "90%": 208}, "percent_of_heat_by_frequency_cm-1": {"0 to 25": 3, "25 to 50": 21, "50 to 75": 20, "75 to 100": 19, "100 to 125": 14, "125 to 150": 5, "150 to 175": 4, "175 to 200": 3, "200 to 225": 4, "225 to 250": 4, "over 250": 3}, "percent_of_heat_by_branch": {"1": 21, "2": 16, "3": 21, "4": 7, "5": 9, "6": 3, "7 to 48": 24}, "modes_that_carry_the_most_heat": [{"branch": 3, "at": "q = (1/11, 1/15, 0)", "equivalent_wavevectors": 4, "frequency_cm-1": 54, "speed_km_per_s": 6.2, "lifetime_ps": 48, "percent_of_heat": 2.6}, {"branch": 3, "at": "q = (0, 0, 1/3)", "equivalent_wavevectors": 2, "frequency_cm-1": 50, "speed_km_per_s": 5.8, "lifetime_ps": 64, "percent_of_heat": 2.6}, {"branch": 3, "at": "q = (0, 1/15, 0)", "equivalent_wavevectors": 2, "frequency_cm-1": 39, "speed_km_per_s": 6.4, "lifetime_ps": 74, "percent_of_heat": 2.4}, {"branch": 3, "at": "q = (1/11, 0, 0)", "equivalent_wavevectors": 2, "frequency_cm-1": 41, "speed_km_per_s": 6.7, "lifetime_ps": 66, "percent_of_heat": 2.3}, {"branch": 1, "at": "q = (0, 1/15, 1/3)", "equivalent_wavevectors": 4, "frequency_cm-1": 33, "speed_km_per_s": 3.5, "lifetime_ps": 82, "percent_of_heat": 1.8}, {"branch": 2, "at": "q = (1/11, 0, 0)", "equivalent_wavevectors": 2, "frequency_cm-1": 22, "speed_km_per_s": 3.6, "lifetime_ps": 150, "percent_of_heat": 1.5}, {"branch": 5, "at": "q = (0, 1/15, 1/3)", "equivalent_wavevectors": 4, "frequency_cm-1": 72, "speed_km_per_s": 6.7, "lifetime_ps": 17, "percent_of_heat": 1.4}, {"branch": 4, "at": "q = (1/11, 0, 1/3)", "equivalent_wavevectors": 2, "frequency_cm-1": 64, "speed_km_per_s": 6.0, "lifetime_ps": 33, "percent_of_heat": 1.1}], "heat_capacity_weighted_anharmonic_linewidth_percent_of_frequency": 0.57, "cubic_forces_at_classical_thermal_displacements_percent_of_harmonic": 14, "four_phonon_percent_of_heat_carrying_phonons_scattering": 3, "tunnelling_percent_of_conductivity": 3}, "structure": {"cell": {"a": 5.078, "b": 3.701, "c": 13.306, "beta": 90.22}, "sites": [["Ti", "2e", 0.1244, 0.25, 0.3367], ["Ti", "2e", 0.1334, 0.25, 0.8349], ["Ti", "2e", 0.3629, 0.25, 0.5926], ["Ti", "2e", 0.3672, 0.25, 0.0892], ["Ge", "2e", 0.6518, 0.25, 0.7735], ["Ge", "2e", 0.8376, 0.25, 0.5248], ["Ge", "2e", 0.8414, 0.25, 0.0261], ["Si", "2e", 0.6491, 0.25, 0.2731]], "relaxed_in": "r²SCAN", "starting_structure": "an ordered model of a disordered alloy, made by putting other elements into a structure from the Materials Project or the Crystallography Open Database and relaxing it with the learned potential PET-OMat"}, "ground_state": {"method": "r²SCAN", "program": "dft", "energy_above_hull_meV_per_atom": 32, "magnetic_order": "none"}, "notes_on_the_results": {"notes": ["The conductivity would be 3% higher without four-phonon scattering, and 1% lower in the relaxation-time approximation.", "Our own correction for the longest sound waves, which phono3py's mesh samples poorly, gives 11% of the conductivity.", "A separate calculation of its harmonic spectrum, by frozen waves, found no imaginary mode at its own wavevectors."]}, "run_times": {"this_property": ["Drawing of randomly displaced supercells: 2 s on 4 vCPUs (AMD EPYC).", "r²SCAN single point, 90 runs: from 20 s (48 atoms, 24 k-points) to 2.6 min (80 atoms, 48 k-points) on 16 vCPUs (AMD EPYC), summing to 73 min.", "phono3py and FourPhonon, phonon Boltzmann transport with three-phonon scattering and randomly sampled four-phonon processes, after a fit of force constants to given forces (16 atoms, 495 three-phonon q-points): 5.5 min on 16 vCPUs (Intel Xeon).", "Together these used 21 vCPU-hours."]}}